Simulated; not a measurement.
{"what": "the Al 2p and O 1s XPS lines at a defect", "defect": "a vacancy of O", "passivant": "2 Al in place of Zr and Hf beside it", "place": "0.7 Å into the orthorhombic Hf₀.₅Zr₀.₅O₂ from interface 1, orthorhombic Hf₀.₅Zr₀.₅O₂(100) under amorphous SiO₂", "stack": "orthorhombic Hf₀.₅Zr₀.₅O₂(100) on amorphous SiO₂", "series": ["XPS lines: the passivants of one O vacancy (at O137, a vacancy of O) in a stack of orthorhombic Hf₀.₅Zr₀.₅O₂(100) on amorphous SiO₂, by the passivant"], "model": "The clean cell has 261 atoms and is 11.3 × 11.3 Å in the plane. It repeats 13 Å of orthorhombic Hf₀.₅Zr₀.₅O₂ and 13 Å of amorphous SiO₂, with no vacuum. The periodic stack has 13 Å of orthorhombic Hf₀.₅Zr₀.₅O₂(100), at its own lattice, and 13 Å of amorphous SiO₂, with two abrupt interfaces and no hydrogen. The crystal's longest axis is normal to the interfaces, so it is polarised along them, and not across them. The glass was melted and quenched between the crystal's faces, with springs to keep the crystal whole, on the learned potential NEP89, and then annealed on the learned potential PET-MAD, while a restraint kept the layers from polarising along the normal. This one was chosen from 8 that r²SCAN relaxed, by their energies, gaps, built-in fields and odd coordinations. It was made with Hf, of which Zr then replaced half, in an ordered pattern. r²SCAN aged it by keeping whichever of 252 local disturbances lowered it, and relaxed its atoms and its period. It is one model of many possible local structures.", "method": "XPS binding energies by ΔSCF in VASP 6.6.1, with plane waves to 420 eV and PAW potentials, in the screened hybrid HSE06, the meta-GGA r²SCAN and the GGA PBEsol, each self-consistent. A binding energy is the total energy with one core electron taken from one atom, less the ground state's, with the atoms held. The valence electrons relax about the hole. The hole is spherical and has no spin, and the other core electrons are frozen, so there are no multiplets, spin–orbit splittings, satellites or widths. The structures were relaxed beforehand in our DFT code's HSE06. The runs have the one k-point (¼, ¼, ¼). The electron leaves the cell, and the hole's periodic images are removed by this study's own solution of Komsa and Pasquarello's model, with the layers' calculated optical permittivities. That leaves a lone hole at its nearest interface, with the thick layer on each side going on for ever, and with any layer of under 8.5 Å between them as it is. No layer has free carriers. The defect has the lowest form that a search found near its site, from starts that were built by rule or proposed by learned potentials. It's named as it was built, and its bonds show what it became. Only a few of the added and near atoms have a hole. Most near ones were picked for a bond to an added atom or for the largest change of their potential in our DFT code, so they aren't typical. Each charge has the spin that a search for lower electronic states found in our DFT code, and keeps it with the hole. Of the charges that stayed at the defect, those given are up to three that HSE06 has lowest as the Fermi level crosses the gap of orthorhombic Hf₀.₅Zr₀.₅O₂, with the one at its top, and the neutral one of a bare O vacancy. None under −4 was tried, and those over +4 only for some impurities and added protons. The defect's own images are removed by that model too, with static permittivities, and its cell is lined up with the clean stack at the far atoms. The PAW files are Al_GW, Hf_sv_GW, O, Si_GW and Zr_sv. VASP's warning from BRMIX comes once, as a charged cell's run starts from neutral atoms' densities, and is harmless there. Where mixing didn't settle, a run went on by direct minimisation, and any error from FEXCP is that first try's.", "known_errors": "Against measurements, this study's HSE06 values (r²SCAN's at metals) were off on average by 0.32 eV (28.4%) in 55 shifts of atoms at interfaces or defects (with the right sign in 50 of the 51 of 0.3 eV or more), 0.33 eV (12.1%) in 16 shifts between layers (with the right sign in 16 of the 16 of 0.3 eV or more) and 0.42 eV (42% of a typical shift of 1 eV) in 38 lines counted from another element's or from a metal's Fermi level. Our marks are 25% with nine right signs in ten for each of the first two groups, and 0.5 eV for the third. By those, the first misses. Without GeO₂'s values, whose miss led us to change Ge's PAW file, the first group was 0.29 eV (26.6%) off, and the first misses. 49 more measured values have no calculated one. A measured peak's assignment to a bonding is itself often inferred, and some were measured on another shell, as Ga's and Ge's 3d. Of the shifts in the first two groups, O's 12 were 0.50 eV (32.1%) off. As a test of the frozen core, HSE06's shifts between gas molecules were set against all-electron ΔSCF in PySCF: Al 2p was, on average over 2 shifts, 0.15 eV (12%) off; O 1s was, on average over 15 shifts, 0.02 eV (1%) off. In r²SCAN, a cell of twice the area moved six shifts in three clean stacks by up to 0.04 eV (4% of a shift of 1 eV), and a 4 × 4 mesh of k-points by up to 0.01. A shift between two layers includes this model's interface dipole. Its error can only be judged from the band offsets, which have the functional's own error too. Over this study's defects the size checks average 0.02, 0.03 and 0.07 eV at charges 0, ±1 and ±2 (about 9, 3 and 6% of the initial-state changes), though far-reaching forms have none. At ±3 and ±4, where few have one, the correction for the defect's images averages 0.4 eV (25%). No higher charge has one, so those are the least sure. ", "notes": ["With the defect in charge −2, Al263 lies 2.6 Å from the site of Hf49, on which it was put; 4 bonds beyond the defect's own atoms have formed or broken, so the changes include a rearrangement of the stack."], "conventions": "A shift is positive where the binding energy is higher, and counts from a layer's mean line in the clean stack: O 1s from that of the orthorhombic Hf₀.₅Zr₀.₅O₂. A mean line is that of the layer's regular inner atoms, with their mean initial state and the mean screening of up to three of them. A shift's initial-state part is that of the core's Kohn–Sham level in the ground state, and its final-state part is the rest, which comes from how the hole is screened. Each binding energy is calculated as a difference from the same line in a gas, and put on an absolute scale by the measured Al 2p at 79.33 eV in Al(C₅H₇O₂)₃ (as given in Schaaf, Lawrence Berkeley Laboratory preprint LBL-4176, 1975, on an old scale that is probably about 0.2 eV low) and O 1s at 539.9 eV in H₂O (as given in Huang, J. Chem. Theory Comput., 20, 7990, 2024). A shift uses no measured value. The valence edge of orthorhombic Hf₀.₅Zr₀.₅O₂ is its bulk's, at the layer's middle in the clean stack, in each functional's own bands, and a crystal's includes spin–orbit coupling. Its distance from this cell's last filled level is our DFT code's, with r²SCAN's for PBEsol. A measurement from the Fermi level is higher by that level's height over the edge. An IAO charge is an atom's charge in our DFT code's intrinsic atomic orbitals, in HSE06, without the hole. Atoms keep their numbers in the clean stack. A depth counts from the plane that divides two layers, which an interface's own atoms can lie on either side of. Interface 1 is orthorhombic Hf₀.₅Zr₀.₅O₂(100) under amorphous SiO₂. Interface 2 is orthorhombic Hf₀.₅Zr₀.₅O₂(100) over amorphous SiO₂. Added atoms follow the last. A change is an atom's binding energy with the defect, less its own in the clean stack. Places in Å count from the defect's centre, with z across the layers.", "mean_lines_of_the_clean_stack": [{"line": "O 1s", "layer": "orthorhombic Hf₀.₅Zr₀.₅O₂", "inner_atoms": 46, "of_which_a_hole_counts_in_the_mean": 3, "shift_eV": "the zero", "O 1s binding energy from the valence edge of orthorhombic Hf₀.₅Zr₀.₅O₂, eV": {"HSE06": 527.29, "r²SCAN": 527.99, "PBEsol": 528.4}, "standard_deviation_of_their_initial_state_shifts_in_PBEsol_eV": 0.2, "slope_of_the_layer's_initial_state_shifts_along_z_in_PBEsol_eV_per_nm": 0.14, "part of the line that is screening by the other layers, in the continuum model, eV": 0.05}, {"line": "O 1s", "layer": "amorphous SiO₂", "inner_atoms": 40, "of_which_a_hole_counts_in_the_mean": 3, "shift_eV": {"HSE06": 1.84, "r²SCAN": 1.93, "PBEsol": 1.84}, "O 1s binding energy from the valence edge of orthorhombic Hf₀.₅Zr₀.₅O₂, eV": {"HSE06": 529.13, "r²SCAN": 529.92, "PBEsol": 530.24}, "standard_deviation_of_their_initial_state_shifts_in_PBEsol_eV": 0.16, "slope_of_the_layer's_initial_state_shifts_along_z_in_PBEsol_eV_per_nm": -0.28, "part of the line that is screening by the other layers, in the continuum model, eV": -0.11}], "the_same_atoms_in_the_clean_stack": [{"atom": "O132", "place": "0.1 Å into the amorphous SiO₂ from interface 1", "bonds_angstrom": {"Si175": 1.648, "Hf49": 2.162, "Zr42": 2.181}, "bond_angles_degrees": [101, 110, 119], "iao_charge": -0.85, "O 1s shift, eV": {"HSE06": 0.77, "r²SCAN": 0.78, "PBEsol": 0.73}, "parts_of_PBEsol's_shift_eV": {"initial_state": 0.04, "final_state": 0.69}}], "with_the_defect": [{"charge": "0", "net_spin_moment_mu_B": 0, "Fermi levels at which our DFT code's HSE06 has it lowest of the charges that stayed at the defect, in eV over the valence edge of orthorhombic Hf₀.₅Zr₀.₅O₂ where that layer comes nearest, in a gap of 5.57 eV": [0.0, 5.34], "place": "1.2 Å into the orthorhombic Hf₀.₅Zr₀.₅O₂ from interface 1", "new_bonds_angstrom": {"O100–Al262": 1.83, "O101–Al262": 1.81, "O115–Al263": 1.85, "O117–Al262": 1.87, "O126–Al263": 1.82, "O127–Al262": 1.85, "O132–Al263": 1.85, "O134–Al262": 1.85, "O229–Al263": 1.75}, "atoms_with_a_hole": [{"atom": "Al262", "which": "added", "place": "1.9 Å into the orthorhombic Hf₀.₅Zr₀.₅O₂ from interface 1", "bonds_angstrom": {"O101": 1.807, "O100": 1.829, "O134": 1.849, "O127": 1.852, "O117": 1.867}, "iao_charge": 1.23, "Al 2p binding energy from the valence edge of orthorhombic Hf₀.₅Zr₀.₅O₂, eV": {"HSE06": 71.84, "r²SCAN": 72.52, "PBEsol": 72.76}}, {"atom": "Al263", "which": "added", "place": "0.9 Å into the orthorhombic Hf₀.₅Zr₀.₅O₂ from interface 1", "bonds_angstrom": {"O229": 1.746, "O126": 1.822, "O132": 1.845, "O115": 1.849}, "iao_charge": 1.29, "Al 2p binding energy from the valence edge of orthorhombic Hf₀.₅Zr₀.₅O₂, eV": {"HSE06": 71.79, "r²SCAN": 72.47, "PBEsol": 72.76}}, {"atom": "O132", "which": "bonded to the added Al", "place": "0.1 Å into the orthorhombic Hf₀.₅Zr₀.₅O₂ from interface 1", "bonds_angstrom": {"Si175": 1.662, "Al263": 1.845, "Zr42": 2.24}, "bond_angles_degrees": [99, 118, 119], "iao_charge": -0.88, "O 1s shift, eV": {"HSE06": 1.27, "r²SCAN": 1.3, "PBEsol": 1.23}, "parts_of_PBEsol's_shift_eV": {"initial_state": 0.31, "final_state": 0.92}, "change_eV": {"HSE06": 0.5, "r²SCAN": 0.52, "PBEsol": 0.5}, "parts_of_PBEsol's_change_eV": {"initial_state": 0.27, "final_state": 0.23}}], "near_atoms_angstrom": {"O100": [-0.45, -0.08, -1.8], "O229": [0.79, 0.62, 1.67], "Al263": [1.76, 0.89, 0.25], "Al262": [-1.93, -0.3, -0.74], "O126": [0.79, 2.1, -0.72], "O115": [2.2, -0.48, -0.9], "O127": [-1.64, -2.13, -0.76], "O117": [-2.3, 1.46, -1.24], "Si176": [0.16, 0.07, 3.04], "O134": [-2.98, -0.31, 0.78], "O244": [-1.42, -0.18, 2.82], "O196": [1.17, -2.8, 0.97], "Hf50": [-0.51, -3.53, 0.04], "Si159": [0.56, -2.7, 2.53], "O132": [3.24, 1.6, 1.09], "O205": [3.07, -1.43, 1.71], "O101": [-3.41, -0.71, -1.69], "O106": [3.54, 1.67, -1.65], "O250": [1.76, 3.69, 1.25], "Hf36": [-2.81, -2.46, -2.67], "Si175": [3.06, 3.03, 1.93]}, "PBEsol's initial-state changes of the near atoms' lines, with no hole, eV": {"O100 1s": 0.27, "O229 1s": -0.08, "O126 1s": -0.23, "O115 1s": -0.04, "O127 1s": 0.0, "O117 1s": -0.1, "Si176 2p": -0.19, "O134 1s": 0.29, "O244 1s": -0.3, "O196 1s": 0.04, "Hf50 4f": -0.06, "Si159 2p": -0.27, "O132 1s": 0.27, "O205 1s": -0.89, "O101 1s": 0.08, "O106 1s": -0.08, "O250 1s": -0.14, "Hf36 4f": 0.04, "Si175 2p": 0.04}}, {"charge": "−2", "net_spin_moment_mu_B": 0, "Fermi levels at which our DFT code's HSE06 has it lowest of the charges that stayed at the defect, in eV over the valence edge of orthorhombic Hf₀.₅Zr₀.₅O₂ where that layer comes nearest, in a gap of 5.57 eV": [5.36, 5.57], "place": "0.8 Å into the orthorhombic Hf₀.₅Zr₀.₅O₂ from interface 1", "new_bonds_angstrom": {"Hf48–O97": 2.69, "O100–Al262": 1.81, "O101–Al262": 1.82, "O117–Al262": 1.83, "O126–Al263": 1.77, "O127–Al262": 1.84, "O134–Al262": 1.88, "O225–Al263": 1.89, "O229–Al263": 1.72, "O233–Al263": 1.95, "O250–Al263": 1.92}, "broken_bonds_angstrom": {"Zr33–O118": 3.03, "Zr42–O98": 2.87, "Zr44–O242": 2.9}, "atoms_with_a_hole": [{"atom": "Al262", "which": "added", "place": "2.0 Å into the orthorhombic Hf₀.₅Zr₀.₅O₂ from interface 1", "bonds_angstrom": {"O100": 1.812, "O101": 1.816, "O117": 1.83, "O127": 1.839, "O134": 1.884}, "iao_charge": 1.22, "Al 2p binding energy from the valence edge of orthorhombic Hf₀.₅Zr₀.₅O₂, eV": {"HSE06": 71.39, "r²SCAN": 72.08, "PBEsol": 72.36}}, {"atom": "Al263", "which": "added", "place": "0.2 Å into the amorphous SiO₂ from interface 1", "bonds_angstrom": {"O229": 1.723, "O126": 1.768, "O225": 1.888, "O250": 1.924, "O233": 1.948}, "iao_charge": 1.26, "Al 2p binding energy from the valence edge of orthorhombic Hf₀.₅Zr₀.₅O₂, eV": {"HSE06": 71.16, "r²SCAN": 71.89, "PBEsol": 72.21}}, {"atom": "O132", "which": "4.4 Å from the defect's centre", "place": "0.3 Å into the amorphous SiO₂ from interface 1", "bonds_angstrom": {"Si175": 1.607, "Zr42": 2.038}, "bond_angles_degrees": [104], "iao_charge": -0.85, "O 1s shift, eV": {"HSE06": -0.65, "r²SCAN": -0.57, "PBEsol": -0.53}, "parts_of_PBEsol's_shift_eV": {"initial_state": -1.25, "final_state": 0.72}, "change_eV": {"HSE06": -1.42, "r²SCAN": -1.35, "PBEsol": -1.26}, "parts_of_PBEsol's_change_eV": {"initial_state": -1.29, "final_state": 0.03}}], "near_atoms_angstrom": {"Al262": [-1.26, -0.83, -1.14], "O126": [0.8, 1.57, -0.71], "Al263": [0.49, 1.85, 1.01], "O225": [-1.33, 1.39, 1.13], "O100": [0.18, -0.63, -2.23], "O117": [-1.64, 0.89, -1.63], "O134": [-2.31, -0.82, 0.41], "O229": [1.18, 0.82, 2.21], "O244": [-0.92, -0.66, 2.65], "O127": [-1.04, -2.65, -1.11], "Si176": [0.58, -0.3, 3.15], "O196": [1.76, -3.01, 0.54], "O233": [-0.42, 3.51, 0.55], "O115": [2.93, -1.12, -1.8], "O101": [-2.76, -1.22, -2.08], "O250": [2.09, 2.92, 0.99], "O135": [-0.27, -3.36, 1.62], "Si159": [1.21, -2.96, 2.11], "Zr44": [1.33, 3.63, -0.98], "Hf50": [0.17, -3.98, -0.34], "O132": [4.15, 1.09, 1.13], "Hf36": [-2.11, -2.96, -3.05]}, "PBEsol's initial-state changes of the near atoms' lines, with no hole, eV": {"O126 1s": -1.03, "O225 1s": 0.01, "O100 1s": -0.41, "O117 1s": -0.61, "O134 1s": 0.17, "O229 1s": -0.44, "O244 1s": -0.27, "O127 1s": -0.28, "Si176 2p": -0.45, "O196 1s": -0.25, "O233 1s": 0.0, "O115 1s": -0.85, "O101 1s": -0.22, "O250 1s": -0.17, "O135 1s": -0.45, "Si159 2p": -0.37, "Zr44 3d": -1.36, "Hf50 4f": -0.18, "Hf36 4f": -0.35}}], "agreement_of_the_functionals_on_the_changes": {"margin": 0.1, "all methods": {"on_each_atom's_sign": {"agree": 2, "disagree": 0}, "on_each_pair's_order": {"agree": 1, "disagree": 0}}, "r²SCAN against HSE06": {"on_each_atom's_sign": {"agree": 2, "disagree": 0}, "on_each_pair's_order": {"agree": 1, "disagree": 0}, "mean_difference": 0.045, "mean_absolute_difference_as_percent_of_the_mean_size": 4.7, "mean_absolute_difference_in_changes_between_atoms_as_percent_of_their_mean_size": 2.6}, "PBEsol against HSE06": {"on_each_atom's_sign": {"agree": 2, "disagree": 0}, "on_each_pair's_order": {"agree": 1, "disagree": 0}, "mean_difference": 0.08, "mean_absolute_difference_as_percent_of_the_mean_size": 8.3, "mean_absolute_difference_in_changes_between_atoms_as_percent_of_their_mean_size": 8.3}}, "median minutes for one hole on 32 CPUs, with each functional starting from the last one's orbitals": {"PBEsol": 6.7, "r²SCAN": 7.5, "HSE06": 40.6}, "run_times": ["single points of the ground state in VASP, in PBEsol, then r²SCAN, then HSE06, 3 runs (260 to 261 atoms): 3,382 to 6,824 s each on 32 vCPUs (AMD EPYC, Intel Xeon).", "single points with a core hole in VASP, in PBEsol, then r²SCAN, then HSE06, 13 runs (260 to 261 atoms): 2,404 to 4,239 s each on 32 vCPUs (AMD EPYC, Intel Xeon)."]}